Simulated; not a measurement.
{"formula": "Ni2Ge", "space_group": "Pnma", "property": "orbital make-up of the electronic states", "method": {"name": "r²SCAN, with Löwdin's projections of the states", "program": "our DFT code", "known_error": "In our tests on 61 crystals, our DFT code and VASP agreed within 0.05 eV on a centre and 1 point on a share nine times in ten, but another choice of orbitals often changes a share by 10 to 60% of itself, and typically moves a centre by 0.1 eV, or by 0.3 for an early metal's d and 0.7 for a metal's p."}, "notes": ["Our DFT code projects the states on free atoms' orbitals, made orthogonal by Löwdin's method, and our own script averages over energy, so counts and shares are approximate.", "A shell's centre is the mean energy of the middle 80% of its filled states, over all its element's atoms, and its marks are the means around their 10% and 90% points. Its count includes its share of the bonds, so a formally empty shell has one too.", "Energies are from the Fermi level, and states are counted down to −12 eV, or −17 for Ge 4s and Ge 4p. A shell may have gaps between its marks, so its centre is a mean and needn't be a level. Weight in a distant band can pull a mark far out, and the centre too.", "Densities of states are of both spins, and are converged to about 5%, except beside narrow peaks and in dips. Those at the Fermi level are averaged over about 0.1 eV, so beside a steep edge they take in its tail.", "The rest of the states lies in shells that aren't named, such as most elements' outer s, or in no orbital, as between the atoms. Most metals' empty p shells aren't projected on, so their neighbours' counts and shares take in part of that weight."], "structure": {"cell": {"a": 5.092, "b": 3.789, "c": 7.189}, "sites": [["Ni", "4c", 0.0438, 0.25, 0.2073], ["Ni", "4c", 0.1712, 0.25, 0.5606], ["Ge", "4c", 0.2123, 0.25, 0.8867]], "relaxed_in": "r²SCAN", "starting_structure": "a calculated one from the Materials Project"}, "values": {"filled_shells": {"Ni 3d": {"electrons_per_atom": 8.9, "centre_eV": -2.24, "lower_mark_eV": -4.2, "upper_mark_eV": -0.9}, "Ge 4s": {"electrons_per_atom": 1.5, "centre_eV": -10.16, "lower_mark_eV": -12.1, "upper_mark_eV": -5.4}, "Ge 4p": {"electrons_per_atom": 3.1, "centre_eV": -4.88, "lower_mark_eV": -7.7, "upper_mark_eV": -1.9}}, "states_at_the_fermi_level_per_eV_per_atom": 0.51, "mean_states_per_eV_per_atom_in_ranges_from_the_fermi_level": {"−1.5 to 0 eV": 1.1, "−0.3 to 0 eV": 0.43, "0 to 0.3 eV": 0.46, "0 to 1.5 eV": 0.39}, "shares_at_the_fermi_level_percent": {"Ni 3d": 72, "Ge 4p": 20, "Ge 4s": 2, "the rest": 6}, "states_at_the_fermi_level_per_eV_per_atom_of_its_element": {"Ni 3d": 0.55, "Ge 4s": 0.038, "Ge 4p": 0.3}}, "ground_state": {"method": "r²SCAN", "program": "our DFT code", "energy_above_hull_meV_per_atom": 3, "magnetic_order": "none"}, "notes_on_the_results": {"notes": ["Within 1.5 eV of the Fermi level the density of states, per eV and atom and averaged over about 0.1 eV, is highest (2.67) at the lower end of that range. Within 1.5 eV of the Fermi level it is lowest (0.30) at the upper end of that range."]}, "run_times": {"this_property": ["Our DFT code, r²SCAN single point with density of states (12 atoms, 315 k-points, 1,989-point k-mesh for the density of states): 20 s on 16 vCPUs (AMD EPYC)."]}}